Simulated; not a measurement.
{"formula": "Fe14GaAl", "space_group": "Cmmm", "property": "plasma frequency and Fermi velocity", "method": {"name": "r²SCAN", "program": "The DFT code and BoltzTraP2 26.3.1", "known_error": "In our tests on 28 metals, its plasma frequencies missed the measured ones by 13% in the median and were mostly too high, most of all in the magnets Fe and FeSn, at 1.7 and 2.6 times the measured."}, "notes": ["BoltzTraP2 interpolated the bands from 3543 irreducible k-points. The sums over the Fermi surface are at 300 K, without spin–orbit coupling. The plasma frequency is Drude's, unscreened. All electrons are taken to have one mean free path λ, which isn't calculated. Correlations that make electrons heavier are left out.", "These are the figures of the magnetic order that is given, and can change much with that order.", "The remaining notes are on the crystal's structure and ground state.", "r²SCAN puts the magnetic metals Cr, Fe and Co too low in energy beside many of their compounds, so one that has been made can seem unstable, most of all where that element is among its competing phases.", "r²SCAN can give a metal moments that are too large, or that the real one lacks, and can choose the wrong order."], "structure": {"cell": {"a": 5.925, "b": 8.041, "c": 8.019}, "sites": [["Fe", "2a", 0, 0, 0], ["Fe", "2b", 0.5, 0, 0], ["Fe", "4e", 0.25, 0.25, 0], ["Fe", "4f", 0.25, 0.25, 0.5], ["Fe", "8n", 0, 0.2482, 0.2544], ["Fe", "8o", 0.251, 0, 0.244], ["Ga", "2c", 0.5, 0, 0.5], ["Al", "2d", 0, 0, 0.5]], "relaxed_in": "r²SCAN", "starting_structure": "a calculated one from the Alexandria database"}, "values": {"plasma_frequency_eV": 5.1, "rms_fermi_velocity_1e5_m_per_s": 4.71, "resistivity_times_mean_free_path_1e-16_ohm_m2": 11.0, "lowest_plasma_frequency_eV": 4.82, "highest_plasma_frequency_eV": 5.41, "resistivity_times_mean_free_path_along_best_axis_1e-16_ohm_m2": 9.19, "resistivity_times_mean_free_path_along_worst_axis_1e-16_ohm_m2": 13.2, "spin_polarisation_of_current_percent": 65}, "ground_state": {"method": "r²SCAN", "program": "dft", "energy_above_hull_meV_per_atom": 23, "magnetic_order": "ferromagnetic"}, "notes_on_the_results": {"notes": ["The plasma frequency is 5.41 eV along a, 5.05 along b and 4.82 along c, with a root mean square of 5.10.", "The resistivity times λ is 9.19 × 10⁻¹⁶ Ω m² along a, 11.4 along b and 13.2 along c, with a harmonic mean of 11.0.", "The mean plasma frequency is 4.63 eV for the majority spin and 2.14 eV for the minority spin, which add in squares. In these sums the two spins have 0.16 and 0.37 states per eV and atom, with root-mean-square velocities of 7.71 and 2.38 × 10⁵ m/s. With one relaxation time, the current's spin polarisation is 65%, in favour of the majority spin."]}, "run_times": {"this_property": ["r²SCAN single point with band energies, 31 runs (16 atoms, 1,152 k-points, spin-polarised): from 62 s (bands at 193 k-points) to 2.3 min (bands at 257 k-points) on 16 vCPUs (AMD EPYC), summing to 49 min.", "BoltzTraP2, band interpolation and Boltzmann transport, 4 runs (16 atoms): from 25 s (21 bands, 78 irreducible k-points) to 46 s (22 bands, 1,281 irreducible k-points) on 4 vCPUs (AMD EPYC), summing to 2.4 min.", "BoltzTraP2, band interpolation and Boltzmann transport (16 atoms, 22 bands, 3,543 irreducible k-points): 64 s on 32 vCPUs (AMD EPYC).", "Together these used 14 vCPU-hours."]}}